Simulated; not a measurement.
{"formula": "LaAl2", "space_group": "Fd-3m", "property": "the elastic constants, and the bulk, shear and Young's moduli", "method": {"name": "small strains, starting from the crystal as relaxed in PBE", "program": "our DFT code", "run_in": "PBE", "as_run": ["Our DFT code strained the relaxed crystal, in PBE."], "in_general": "The cell is strained slightly along each independent direction, its atoms are relaxed, and the elastic constants are read from the stresses, in the ground state's own method and magnetic order. The moduli are Hill's means for a dense polycrystal at 0 K. They say how a perfect crystal gives at first, and nothing of when it yields or breaks. Our DFT code, VASP or ABINIT gives the forces and stresses, and our own scripts fit the constants to them. Outside our DFT code they also relax the atoms, and they correct VASP's stress for its cutoff."}, "notes": ["Our DFT code strained the relaxed crystal, in PBE."], "values": {"bulk_modulus_in_GPa": 67, "shear_modulus_in_GPa": 46, "Young's_modulus_in_GPa": 112}, "structure": {"origin_choice": 2, "cell": {"a": 8.149}, "sites": [["La", "8a", 0.125, 0.125, 0.125], ["Al", "16d", 0.5, 0.5, 0.5]], "relaxed_in": "PBE", "starting_structure": "a calculated one from the Materials Project"}, "notes_on_the_results": {"notes": ["Elastic constants in GPa (atoms relaxed under strains of about 2%): C₁₁ = 138, C₁₂ = 31.2, C₄₄ = 41.3.", "A polycrystal, by Hill's mean: bulk modulus 66.8 GPa, shear modulus 45.7 GPa, Young's modulus 112 GPa, Poisson's ratio 0.22."]}, "run_times": {"this_calculation": ["Our DFT code, PBE relaxation in a fixed cell for the elastic constants, 2 runs (6 atoms, 12×12×12 k-mesh, 3 steps): 11 to 15 s each on 16 vCPUs."]}}